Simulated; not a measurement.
{"series": "A molecule breaks one of a surface atom's bonds (the etchant: HF; the proton's relay: NH₃; the surface: amorphous Si₂N₂O with 1.7 NH₂, 3.4 OH and 3.4 NH per nm²; the site: 2; the atom's end groups at first: F; the kind of bond: one to the solid; the earlier steps' gas: HF)", "what_changes": "the number of earlier steps on that atom, and where an atom has unlike bonds the one that breaks", "about": "These values are gathered from the members' own records, and the series may have further members that aren't given here. A pair of members is compared in the methods that have both. The methods disagree on it if two put it in opposite orders, each by more than any stated margin, and it's otherwise too close to tell if one is within that margin. Signs are counted likewise. A percentage is null where the mean size is within the margin. Agreement between methods doesn't show that they're right.", "quantities": [{"quantity": "the adsorption energy, in eV", "methods_and_checks": ["Plane-wave PAW DFT on slabs in VASP 6.6.1, with no zero-point terms. A learned potential proposed the structures, r²SCAN+rVV10 converged them, and any other method is a single point on those. Where 17 saddles from the same search were set against experiments, mostly for small molecules on silicon and metals, r²SCAN+rVV10's energy from the gas was off by 0.38 eV on average (70% of their mean size), and too low in 16. Against seven measured activation energies of eliminations from silanes, halodisilanes and germanes in the gas, r²SCAN+rVV10 with zero-point terms was off by 0.18 eV on average (8%), and missed our mark on the changes between like reactions (0.28 eV off, or about 100% of their mean size). On those molecules ωB97M-V (7%) and CCSD(T) (5%) met our marks. The highest step of one atom's removal didn't predict the measured activation energies of eight whole etches of Si and SiO₂, and missed our mark. Three of those, all by halogens or their atoms, had a stage for which no path to a stable product was found, and the other five were off by 0.8 eV on average (about 80%). These checks, and any counts of repeated searches, are from calculations in our DFT code, another code. The quickest 26 of 28 steps that were searched afresh in both codes had the same sort of outcome, though in one a search found only a part of the path. Their r²SCAN+rVV10 barriers and other energies differed by a mean 0.018 eV (under 2%), and by at most 0.05 eV but for two reaction energies (0.13 and 0.28 eV), whose searches probably found different products. The other 2 weren't compared. RPBE has no dispersion term, so can put a state that dispersion binds, as it does a large adsorbed molecule, far too high. The methods' agreement is therefore also counted without it."], "members": [{"member": "0, (*N)(*O)₂SiF, bond to *N (a back bond)", "note": "Its own record lists a doubt. In its adsorbed complex a proton is shared or has passed to a base. Its path passes a lower adduct in which the bond stays as a dative one (intermediate 3, 0.31 eV below the product in r²SCAN+rVV10 with the relay still bound, and perhaps far less without it), and like steps that are written as additions stop at that adduct.", "r²SCAN+rVV10": -1.73, "HSE06-D3(BJ)": -1.62, "rev-vdW-DF2": -1.66, "RPBE": -0.88}, {"member": "0, (*N)(*O)₂SiF, bond to *O (a back bond)", "note": "Its own record lists a doubt. Its path starts with one bond already parted, for which no saddle was located. In its adsorbed complex a proton is shared or has passed to a base.", "r²SCAN+rVV10": -1.73, "HSE06-D3(BJ)": -1.62, "rev-vdW-DF2": -1.66, "RPBE": -0.89}], "agreement": {"margin": 0.03, "all methods but RPBE": {"on_each_member's_sign": {"agree": 2, "disagree": 0}, "on_each_pair's_order": {"agree": 0, "disagree": 0, "too_close_to_tell": 1}}, "all methods": {"on_each_member's_sign": {"agree": 2, "disagree": 0}, "on_each_pair's_order": {"agree": 0, "disagree": 0, "too_close_to_tell": 1}}, "HSE06-D3(BJ) against r²SCAN+rVV10": {"on_each_member's_sign": {"agree": 2, "disagree": 0}, "on_each_pair's_order": {"agree": 0, "disagree": 0, "too_close_to_tell": 1}, "mean_difference": 0.11, "mean_absolute_difference_as_percent_of_the_mean_size": 6.4, "mean_absolute_difference_in_changes_between_members_as_percent_of_their_mean_size": null}, "rev-vdW-DF2 against r²SCAN+rVV10": {"on_each_member's_sign": {"agree": 2, "disagree": 0}, "on_each_pair's_order": {"agree": 0, "disagree": 0, "too_close_to_tell": 1}, "mean_difference": 0.07, "mean_absolute_difference_as_percent_of_the_mean_size": 4.0, "mean_absolute_difference_in_changes_between_members_as_percent_of_their_mean_size": null}, "RPBE against r²SCAN+rVV10": {"on_each_member's_sign": {"agree": 2, "disagree": 0}, "on_each_pair's_order": {"agree": 0, "disagree": 0, "too_close_to_tell": 1}, "mean_difference": 0.845, "mean_absolute_difference_as_percent_of_the_mean_size": 48.8, "mean_absolute_difference_in_changes_between_members_as_percent_of_their_mean_size": null}}}]}